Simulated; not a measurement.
{"formula": "CaInMoF6", "space_group": "P-31c", "property": "magnetocrystalline anisotropy and orbital moments", "method": {"name": "r²SCAN with spin–orbit coupling, in the projected form, by second variation", "program": "dft", "known_error": "On insulators with first-row d³ or high-spin d⁵ ions in our tests, it missed the measured anisotropy by up to 0.35 meV per magnetic atom. On eight of those in the DFT code, second variation missed by up to 0.13 meV, which was half of that crystal's measured value, and gave the wrong sign for one with a tiny anisotropy. r²SCAN has no unique form for spins that can tilt. On 60 random magnets with small cells, in the DFT code but with older PAW data and coarser k-meshes, the spin–orbit part in its multicollinear form, which we trust less, differed from the projected form's by a median of 21%, and had the other sign for 6. In the projected form, second variation came within 10% of self-consistent runs for 56 of the 58 of those that had both."}, "notes": ["These values belong to the calculated collinear order, which may well not be the real one, and another order would have others.", "The anisotropy field is 2K/M, the magnetic hardness is √(K/μ₀M²), and the bound on the energy product is for a coercivity as large as that field.", "With 4d and 5d ions we have set three insulators against measurements, whose sizes are uncertain by a factor of two or three. For SrRu₂O₆ and NaOsO₃ r²SCAN gave the measured easy axis, but a smaller size, by up to about five times, or fifteen with canting left out. For (NH₄)₂ReF₆, with rubidium standing in for its ammonium, it gave about twice the size that a powder's susceptibility suggests, and the other sign.", "The anisotropy is for 0 K, and includes the dipolar energy. We haven't tested the orbital moments against measurements.", "The remaining notes are on the crystal's structure and ground state.", "The gap in r²SCAN+U may be too narrow, but a U on Mo or W can also open a gap in a crystal that is really a metal.", "r²SCAN+U can choose the wrong magnetic order, or give one to a crystal that really has none."], "caution": "The crystal's structure or ground state is in some doubt; see the notes after the results.", "values": {"anisotropy_constant_MJ_per_m3": 0.64, "anisotropy_energy_meV_per_magnetic_atom": 0.66, "easy_axis": "c", "direction_is_clear_of_the_known_error": true, "anisotropy_field_T": 7.7, "magnetic_hardness_parameter": 4.27, "bound_on_the_energy_product_kJ_per_m3": 9, "spin_magnetisation_T": 0.21, "orbital_moments_μB": {"spins along c": {"Mo": -0.074}, "spins along [1 −1 0]": {"Mo": -0.067}}}, "structure": {"cell": {"a": 5.905, "c": 11.023}, "sites": [["Ca", "2c", "1/3", "2/3", 0.25], ["In", "2b", 0, 0, 0], ["Mo", "2d", "2/3", "1/3", 0.25], ["F", "12i", 0.0244, 0.3808, 0.6505]], "relaxed_in": "r²SCAN+U (U = 2.7 eV on Mo)", "starting_structure": "a calculated one from the Alexandria database"}, "ground_state": {"method": "r²SCAN+U", "program": "dft", "energy_above_hull_meV_per_atom": 93, "magnetic_order": "ferromagnetic", "kind_of_order_is_decided_in_this_method": false}, "notes_on_the_results": {"notes": ["Spin–orbit coupling is added to the collinear state by second variation. In r²SCAN the spin moments within atomic spheres are Mo 1.74, F 0.04 μB. This calculation leaves out the U, so its moments and gap differ from the ground state's. Without spin–orbit coupling, and on a rough k-mesh, the gap is about 2.9 eV.", "The easy axis is c. Spins at right angles to it, along [1 −1 0], cost 0.66 meV per magnetic atom more, so K = 0.64 MJ/m³.", "In meV per magnetic atom, the energy along [1 −1 0] less that along c is made of +0.67 from spin–orbit coupling in second variation and +0.00 from the dipolar fields between the atoms (without a sample's shape). Half the change in each element's spin–orbit energy is Ca +0.00, In +0.00, Mo +0.67, F +0.01. That splits what two elements cause together equally between them, and would add up to the first part if second order were exact.", "Orbital moments are means over a site's atoms, projected on orthogonalised (Löwdin) atomic orbitals, in second variation, and positive where parallel to the atom's spin.", "The dipolar part is summed over the spin density of the run without spin–orbit coupling. It leaves out each atom's field on itself, taking an atom to be all the points that lie nearest to it.", "In its projected form, r²SCAN sees the spin density only along the direction that is being tested, so a tilt of the spins away from that direction has no exchange field.", "The finest k-mesh has 256 points, with a smearing of 0.05 eV. The directions are compared by their free energies at that smearing. The PAW data and the cutoff, of 627 eV, are the defaults of the DFT code.", "The remaining notes are on the crystal's structure and ground state.", "The lowest calculated mixture of competing phases rests on the fitted energy of Mo, with which that metal's compounds are usually off by 0.1 eV for each of its atoms, and seldom by over 0.3. Alloys and other metal-rich compounds of Mo are left out in r²SCAN+U, and one of them might lower the mixture.", "The magnetic order is undecided, since the lowest states are too close to rank with confidence.", "The gap depends on the order: in r²SCAN+U and on the same k-points, another state, with opposed spins and no net moment, has a gap that is 0.25 eV wider."]}, "run_times": {"this_property": ["r²SCAN single point (18 atoms, 32 k-points, spin-polarised): 20 s on 4 vCPUs (Intel Xeon).", "NumPy and SciPy, dipolar sum over the spin density: 24 s on 4 vCPUs (Intel Xeon).", "r²SCAN single point with force-theorem magnetic anisotropy, continued from the converged state, 2 runs (18 atoms, 32 k-points, spin-polarised): 95 s and 2.3 min (256-point k-mesh for the non-self-consistent bands) on 4 vCPUs (Intel Xeon).", "Together these used 18 vCPU-minutes."]}}